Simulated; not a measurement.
{"formula": "RaC2O4·H2O", "space_group": "C2/m", "property": "relaxed structure and formation energy", "method": {"name": "r²SCAN", "program": "dft", "known_error": "On oxides and halides in our tests, it missed measured formation enthalpies by 0.07 eV per atom and volumes by 1% on average."}, "notes": ["A learned potential took the relaxation's first steps, and DFT finished it. No distortion of lower symmetry was looked for, except any that an order of spins or orbitals brings, so the crystal may be unstable against one.", "The values with spin–orbit coupling rest on a further run, with no atom moved. All the others leave it out.", "The hull is built from a list of measured and predicted phases of these elements, in the same method. Most of those were relaxed by a learned potential and then loosely by DFT, which in a few left the potential's cell as it was.", "The formation energy leaves out zero-point energy, which matters with so much hydrogen.", "A label such as O1 counts that element's sites, in the structure's order.", "The formation energy is relative to bcc Ra, H₂ molecules, graphite and O₂ molecules.", "Our list of phases has no other structure of this formula, so none was compared.", "Nearly all the compounds of Ra from which the hull is built are copies of like elements' compounds, so a missing competing phase is likelier than usual.", "Radium has no stable isotope, so this crystal is radioactive.", "The gap in r²SCAN is typically 20 to 30% too narrow, by our tests."], "structure": {"cell": {"a": 10.464, "b": 8.018, "c": 7.049, "beta": 122.44}, "sites": [["Ra", "4i", 0.217, 0, 0.3177], ["H", "8j", 0.0484, 0.3989, 0.8296], ["C", "8j", 0.1365, 0.0981, 0.7617], ["O", "4i", 0.4755, 0, 0.2607], ["O", "8j", 0.0883, 0.167, 0.8719], ["O", "8j", 0.1823, 0.1686, 0.6505]], "relaxed_in": "r²SCAN", "before_relaxation": {"source": "a guess, made by putting other elements into another crystal's structure, with its cell estimated from like compounds, by learned potentials and a fit to DFT's volumes", "space_group": "C2/m", "cell": {"a": 10.347, "b": 7.977, "c": 7.04, "beta": 122.23}, "sites": [["Ra", "4i", 0.2151, 0, 0.3085], ["H", "8j", 0.0393, 0.3981, 0.8105], ["C", "8j", 0.1382, 0.0978, 0.7558], ["O", "4i", 0.4929, 0, 0.2811], ["O", "8j", 0.088, 0.1689, 0.8638], ["O", "8j", 0.1849, 0.17, 0.6449]]}}, "values": {"formation_energy_eV_per_atom": -1.668, "energy_above_hull_meV_per_atom": 44, "cohesive_energy_eV_per_atom": 5.22, "band_gap_eV": 3.63, "gap_is_direct": false, "least_direct_gap_eV": 3.77, "density_g_per_cm3": 4.42, "volume_Å3_per_atom": 12.48, "magnetic_order": "none", "formation_energy_with_spin_orbit_eV_per_atom": -1.666, "band_gap_with_spin_orbit_eV": 3.62, "least_direct_gap_with_spin_orbit_eV": 3.75, "dimensions_of_bonding": 3, "is_polar": false, "nearest_neighbours_Å": {"H–O": 0.98, "C–O": 1.25, "Ra–O": 2.82}, "neighbours": {"Ra": "10 O at 2.82 to 3.03 Å", "H": "1 O at 0.98 Å, facing 1 O at 1.89 Å (O–H···O 151°)", "C": "2 O at 1.25 and 1.26 Å (127° apart) and 1 C at 1.57 Å", "O1": "2 H at 0.98 Å (112° apart) and 2 Ra at 2.94 and 2.99 Å (Ra–O–Ra 116°)", "O2": "1 C at 1.26 Å and 2 Ra at 2.99 and 3.03 Å", "O3": "1 C at 1.25 Å and 2 Ra at 2.82 and 2.89 Å"}, "lowest_mixture_of_other_formulas": [{"formula": "RaCO3", "space_group": "Pnma", "share_of_atoms": 0.5, "formation_energy_eV_per_atom": -2.386, "structure_is_by_analogy": true}, {"formula": "H2O", "space_group": "Cmc2_1", "share_of_atoms": 0.3, "formation_energy_eV_per_atom": -1.045, "structure_is_from": "the Materials Project"}, {"formula": "CO2", "space_group": "Pa-3", "share_of_atoms": 0.15, "formation_energy_eV_per_atom": -1.365, "structure_is_from": "the Materials Project"}, {"formula": "C", "share_of_atoms": 0.05}], "energy_above_that_mixture_meV_per_atom": 44}, "notes_on_the_results": {"notes": ["Through its 10 O, Ra shares a face with 1 Ra, and edges with 3 Ra. That count leaves out C.", "The relaxed crystal is itself among the listed phases, one built by analogy with a form of BaH₂C₂O₅.", "No moments survive from a start with parallel spins.", "The band gap is indirect, from the zone-boundary point k = (0.5, 0.5, −0.5) to the zone-boundary point k = (1, 0, −0.5). The least direct gap lies at a point near k = (1, 0.29, −0.5). Here k is in the reciprocal axes of the conventional cell."]}, "run_times": {"relaxation_and_ground_state": ["The learned potential PET-MAD, first guess at the structure, which DFT may not use (20 atoms): 14 s on 4 vCPUs (Intel Xeon).", "r²SCAN single point, 2 runs (20 atoms): 13 s (24 k-points) and 47 s (45 k-points, spin-polarised) on 4 vCPUs (Intel Xeon).", "r²SCAN single point (20 atoms, 150 k-points): 11 s on 16 vCPUs (Intel Xeon).", "r²SCAN relaxation (20 atoms, 45 k-points, 9 steps): 58 s on 16 vCPUs (Intel Xeon).", "r²SCAN single point with band energies, 2 runs (20 atoms, 45 k-points): 11 s (bands at 60 k-points) and 24 s (bands at 107 k-points) on 16 vCPUs (Intel Xeon).", "r²SCAN single point with band energies (20 atoms, 45 k-points, bands at 15 k-points): 21 s on 4 vCPUs (Intel Xeon).", "r²SCAN+SOC single point with band energies (20 atoms, 24 k-points, bands at 12 k-points): 28 s on 16 vCPUs (Intel Xeon).", "Together these used 42 vCPU-minutes."]}}